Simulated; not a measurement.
{"series": "Crystals of M(C5H5)(NMe2)2Cl (C5H5 is c1cc[cH-]c1; NMe2 is C[N-]C)", "what_changes": "the metal M, or the crystal's form", "about": "These values are gathered from the members' own records, and the series may have further members that aren't given here. A pair of members is compared in the methods that have both. The methods disagree on it if two put it in opposite orders, each by more than any stated margin, and it's otherwise too close to tell if one is within that margin. Signs are counted likewise. A percentage is null where the mean size is within the margin. Agreement between methods doesn't show that they're right.", "quantities": [{"quantity": "the static energy of sublimation, in kJ/mol", "methods_and_checks": ["Plane-wave PAW DFT in VASP 6.6.1, at 520 eV, without spin–orbit coupling. rev-vdW-DF2 relaxed the crystal, with its cell and in its starting symmetry unless a mode at Γ proved clearly unstable, and the free molecule. r²SCAN-D4, r²SCAN+rVV10 and, in all but the dearest crystals, PBE0-D4 are single points on those structures. The compound is taken to stay this crystal and to evaporate whole: melting, other crystal forms, the loss of a ligand and decomposition weren't calculated, so a value doesn't show that it can be sublimed. In a check against measurements, rev-vdW-DF2 met our marks for enthalpies and temperatures, but missed our mark for changes between like compounds. They're mostly halides, carbonyls, cyclopentadienyls and β-diketonates, with no amide or alkoxide. Some vibrations, single points and gases' shapes were redone after its first scores. On 69 measured crystals the enthalpy's mean error was 13% in rev-vdW-DF2, 13% in r²SCAN-D4, 19% in r²SCAN+rVV10 and 11% in PBE0-D4, with biases of +8%, +3%, +17% and +3%. Part of that is the measurements', as two of one compound differ by 13% on average, in the 39 that have several. In rev-vdW-DF2 the change between 92 like pairs was off by 14 kJ/mol (81% of its mean size), with the right sign in 40 of the 53 changes of 10 kJ/mol or more. On 29, the kelvins at which a measured pressure is reached were off by 8%, 12%, 8% and 12%, in that order of methods, and the pressures by a mean 1.0, 1.6, 1.0 and 1.7 powers of ten. For the 16 metal-organics, hypothetical packings included, log10 of the calculated pressure over the measured one averaged +1.2, +1.9, +0.1 and +2.4, and 9 M(acac)3's entropies of sublimation were 12 to 20% too high, which r²SCAN+rVV10's high enthalpies offset. Hypothetical packings were off by 24% in 25 enthalpies and 15% in 6 temperatures, in rev-vdW-DF2. The worst temperature, ZrBr4's, was off by -44%."], "members": [{"member": "Ti(C5H5)(NMe2)2Cl in P2_1/c, COD 2017723", "rev-vdW-DF2": 99.5, "r²SCAN-D4": 88.4, "r²SCAN+rVV10": 101.9, "PBE0-D4": 86.5}, {"member": "Zr(C5H5)(NMe2)2Cl in P2_1/c, hypothetical, packed as its analogue in COD 2017723", "rev-vdW-DF2": 98.1, "r²SCAN-D4": 85.4, "r²SCAN+rVV10": 100.1, "PBE0-D4": 84.0}, {"member": "Hf(C5H5)(NMe2)2Cl in P2_1/c, hypothetical, packed as its analogue in COD 2017723", "rev-vdW-DF2": 96.9, "r²SCAN-D4": 83.5, "r²SCAN+rVV10": 98.6, "PBE0-D4": 82.5}], "agreement": {"margin": 2.0, "all methods": {"on_each_member's_sign": {"agree": 3, "disagree": 0}, "on_each_pair's_order": {"agree": 1, "disagree": 0, "too_close_to_tell": 2}}, "r²SCAN-D4 against rev-vdW-DF2": {"on_each_member's_sign": {"agree": 3, "disagree": 0}, "on_each_pair's_order": {"agree": 1, "disagree": 0, "too_close_to_tell": 2}, "mean_difference": -12.4, "mean_absolute_difference_as_percent_of_the_mean_size": 12.6, "mean_absolute_difference_in_changes_between_members_as_percent_of_their_mean_size": null}, "r²SCAN+rVV10 against rev-vdW-DF2": {"on_each_member's_sign": {"agree": 3, "disagree": 0}, "on_each_pair's_order": {"agree": 1, "disagree": 0, "too_close_to_tell": 2}, "mean_difference": 2.03, "mean_absolute_difference_as_percent_of_the_mean_size": 2.1, "mean_absolute_difference_in_changes_between_members_as_percent_of_their_mean_size": null}, "PBE0-D4 against rev-vdW-DF2": {"on_each_member's_sign": {"agree": 3, "disagree": 0}, "on_each_pair's_order": {"agree": 1, "disagree": 0, "too_close_to_tell": 2}, "mean_difference": -13.8, "mean_absolute_difference_as_percent_of_the_mean_size": 14.1, "mean_absolute_difference_in_changes_between_members_as_percent_of_their_mean_size": null}}}]}